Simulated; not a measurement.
{"formula": "Y3Al5S12", "space_group": "Ia-3d", "property": "elastic stiffness", "method": {"name": "r²SCAN, from the stresses under strains of about 1% with the atoms relaxed, at 0 K", "program": "dft", "known_error": "In our tests of r²SCAN on semiconductors and insulators without moments, the bulk modulus was typically 6% from the measured one (167 crystals), and the shear modulus 4%, mostly too high (57)."}, "notes": ["The constants are the independent ones, in Voigt's notation.", "The first three moduli are a polycrystal's, as Hill's means of Reuss's and Voigt's bounds, and they give the sound speeds and the Debye temperature. The hydrostatic bulk modulus is a single crystal's, in the limit of zero pressure. The minimum conductivity is Cahill's estimate of what vibrations alone would carry in the same solid fully disordered, at high temperature, and isn't the crystal's.", "An elastically stable crystal can still have unstable vibrations.", "The remaining notes are on the crystal's structure and ground state.", "The gap in r²SCAN is typically 20 to 30% too narrow, by our tests."], "values": {"bulk_modulus_GPa": 84.5, "shear_modulus_GPa": 41.3, "young_modulus_GPa": 106, "poisson_ratio": 0.29, "elastically_stable": true, "elastic_constants_GPa": {"C11": 128, "C12": 62.5, "C44": 48.0}, "density_g_per_cm3": 3.18, "hydrostatic_bulk_modulus_GPa": 84.5, "bulk_modulus_bounds_GPa": [84.5, 84.5], "shear_modulus_bounds_GPa": [40.6, 42.0], "universal_anisotropy_index": 0.17, "bulk_over_shear_modulus": 2.05, "young_moduli_along_x_y_z_GPa": [87.5, 87.5, 87.5], "linear_compressibilities_along_x_y_z_per_TPa": [3.95, 3.95, 3.95], "longitudinal_sound_speed_km_per_s": 6.63, "transverse_sound_speed_km_per_s": 3.6, "mean_sound_speed_km_per_s": 4.02, "debye_temperature_K": 437, "minimum_lattice_thermal_conductivity_W_per_m_K": 1.0}, "structure": {"cell": {"a": 14.869}, "sites": [["Y", "24c", 0.125, 0, 0.25], ["Al", "16a", 0, 0, 0], ["Al", "24d", 0.375, 0, 0.25], ["S", "96h", 0.0284, 0.0572, 0.6492]], "relaxed_in": "r²SCAN", "starting_structure": "a calculated one from the Alexandria database"}, "ground_state": {"method": "r²SCAN", "program": "dft", "energy_above_hull_meV_per_atom": 0, "magnetic_order": "none"}, "run_times": {"this_property": ["r²SCAN relaxation in a fixed cell for the elastic constants, 3 runs (80 atoms, 3×3×3 k-mesh): from 13 s (2 steps) to 47 s (5 steps) on 16 vCPUs (AMD EPYC), summing to 1.8 min."]}}